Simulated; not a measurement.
{"material": "amorphous SiO₂/largely crystalline HfO₂ with an oxide layer of 75% Ta and 25% In", "family": "dipole layers between amorphous silica and largely crystalline hafnia", "design": {"dopant": "In", "codopant": "Ta", "share": 75}, "added_cations_1e14_per_cm2": {"In": 1.81, "Ta": 5.44}, "method": "Learned potentials made this structure. NEP89 quenched the two films, and PET-MAD relaxed them, and then, with every mass set to 25 u, melted the middle of the stack at 5000 K, held it at 3200 K for 4.5 ps, cooled it to 1400 K in 9 ps and then to 100 K, and relaxed it. r²SCAN at 500 eV (PAW, Γ point, dipole correction) then relaxed it for up to 12 steps, towards 0.12 eV/Å. Atoms tagged 0 stayed where the potentials put them, and those tagged 2 moved as one body. The undoped stacks' and crystalline oxides' values were calculated beforehand in the DFT code, with the same PAW files. A threshold shift is the vacuum step of a blank, which is the same stack with a layer of HfO₂, less this stack's.", "check_against_measurements": "This method missed its check: for six elements, differences between mean shifts were 0.32 V off, where 0.25 was allowed and predicting no change gives 0.44. That supports a large change's direction, and not its size. The other quantities are unchecked. No measured shift was compared for In.", "limits": "There is no silicon channel, gate metal or fixed charge, and the layer was put at the interface by hand. The potentials have no explicit long-range electrostatics. PET-MAD's energies favour large dipoles more than r²SCAN's do, so it probably exaggerates differences between layers. The slab's free faces can set its gap. The melt's height is fixed by an assumed volume for each oxide, which the added thickness mostly repeats.", "note": "This is one small glass. Its step scatters from glass to glass by 0.6 to 1.2 V, depending on the layer, so only the mean of many is a prediction. A state's shares are as the DFT code divides it among the atoms, and another division would give other shares.", "zero_of_the_shifts": "The blank only adds HfO₂ to HfO₂, which should shift nothing, yet its vacuum step lies 0.26 ± 0.05 V from that of the stack with no layer, for an unknown cause. So the zero of these shifts is unsure by about that much, and those from the blank were mostly more negative than the measured ones. This layer's mean shift is negative from the blank and positive from the stack with no layer, so the calculation doesn't show which way it moves a threshold.", "threshold_shift_of_all_cells_V": {"mean": -0.148, "standard_error": 0.063, "cells": 125, "mean_from_the_stack_with_no_layer": 0.108}, "r2SCAN": {"vacuum_step_hafnia_less_silica_eV": -0.438, "slab_gap_eV": 2.781, "highest_filled_state_shares": {"O": 0.94, "Si": 0.0, "Hf": 0.06, "Ta": 0.0, "In": 0.0}, "lowest_empty_state_shares": {"O": 0.48, "Si": 0.01, "Hf": 0.03, "Ta": 0.19, "In": 0.29}, "threshold_shift_V": -0.447, "largest_force_left_eV_per_angstrom": 0.066, "dopants": {"In": {"effective_coordination_number": 4.83, "oxygen_bond_angstrom": 2.144, "share_of_its_oxygens_on_Si": 0.0, "share_of_its_oxygens_on_Hf": 0.56}, "Ta": {"effective_coordination_number": 4.88, "oxygen_bond_angstrom": 1.924, "share_of_its_oxygens_on_Si": 0.29, "share_of_its_oxygens_on_Hf": 0.54}}, "Si_O_Si_bridges": 44, "oxygens_on_one_Si": 8, "O_O_bonds": 0}, "structure_from_the_learned_potentials": {"cell_angstrom": [10.5, 10.5, 30.0], "elements": "O Si O O O O Si O O O Si O O Si O O Si Si Si O O Si O O O Si Si O Si O O O Si O O Si Si O O Si O Si O Si O O O O Si Si O O Si O O Si O O Si O O O O O O O Si O O O Si O O O Hf O O O O O Hf O O Hf O O Hf O O O Hf O O O Hf O O O Hf O Hf O O O O O O O O O O O Hf O O Hf Hf Hf O O Hf O O Hf Hf Hf Hf Hf Hf Hf O O O Hf Hf Hf O O O O O O Hf O O Ta O O O O O Ta O O O In Ta O Ta O Ta O O O Ta In O O O O", "tags": "01001000101100110111010010110011010010011000100000010010000101110110111111221222111211221221211221211122211212222211212222212122211111112111121211111111111111111111111111", "positions_angstrom": [[7.891, 5.193, 6.615], [9.2, 1.795, 10.838], [6.822, 0.282, 8.345], [1.609, 0.13, 8.296], [0.722, 4.317, 10.377], [0.536, 1.276, 6.174], [8.693, 3.921, 7.28], [8.406, 7.182, 8.317], [2.228, 0.869, 10.358], [0.491, 7.145, 8.209], [9.625, 4.512, 10.249], [7.78, 1.632, 10.143], [2.058, 3.404, 5.666], [9.74, 7.282, 9.255], [9.52, 6.141, 10.418], [6.997, 8.904, 10.254], [4.563, 2.6, 8.554], [3.236, 10.02, 10.426], [1.714, 5.224, 11.284], [9.154, 3.361, 11.346], [5.439, 8.671, 8.049], [9.725, 9.348, 11.613], [3.94, 5.146, 5.527], [1.858, 6.798, 5.936], [2.298, 6.298, 10.262], [4.308, 0.776, 6.225], [5.185, 6.245, 11.648], [4.277, 7.025, 12.752], [6.03, 9.64, 9.199], [7.02, 7.79, 6.142], [4.296, 2.319, 12.798], [2.481, 2.236, 14.841], [7.302, 1.797, 8.611], [9.923, 8.688, 10.126], [4.41, 7.724, 5.781], [0.564, 7.515, 6.613], [7.018, 8.356, 11.778], [9.622, 7.086, 5.985], [4.414, 2.258, 5.477], [4.105, 3.414, 11.622], [9.546, 0.474, 11.723], [1.221, 1.483, 9.098], [6.127, 2.892, 8.652], [3.434, 6.524, 6.263], [5.208, 4.622, 11.723], [3.928, 3.719, 7.6], [5.436, 10.142, 5.868], [4.317, 1.161, 7.817], [8.194, 6.815, 6.736], [3.628, 3.622, 6.011], [8.135, 2.38, 7.327], [2.714, 4.176, 11.95], [0.884, 2.815, 6.595], [3.536, 6.479, 7.873], [10.245, 1.712, 9.612], [1.424, 10.497, 6.674], [8.848, 4.271, 8.84], [2.868, 0.084, 5.937], [5.616, 8.594, 6.432], [10.153, 7.158, 15.061], [0.703, 9.109, 6.355], [6.714, 6.774, 11.861], [1.075, 6.081, 12.558], [4.811, 10.325, 10.057], [10.112, 3.799, 6.506], [4.059, 2.811, 10.101], [3.391, 7.105, 9.379], [1.507, 2.741, 8.111], [4.784, 6.785, 10.159], [8.488, 8.632, 12.358], [3.954, 1.789, 14.334], [2.932, 8.671, 9.507], [6.72, 8.514, 19.992], [1.058, 9.296, 19.009], [10.073, 0.632, 22.994], [8.326, 10.016, 22.707], [6.572, 0.739, 20.761], [6.574, 9.694, 24.519], [8.324, 7.292, 22.515], [8.321, 2.042, 22.508], [10.338, 5.034, 19.052], [2.46, 3.958, 17.165], [9.765, 3.239, 19.894], [4.823, 8.546, 24.096], [10.126, 6.072, 20.866], [0.192, 1.67, 16.653], [1.322, 8.548, 24.1], [1.322, 4.77, 22.71], [5.002, 8.203, 15.268], [4.822, 10.017, 22.704], [8.322, 3.293, 24.094], [4.595, 8.809, 18.301], [8.323, 4.767, 22.707], [1.483, 1.271, 18.839], [8.363, 7.291, 20.374], [3.074, 2.001, 24.463], [3.077, 7.252, 24.472], [4.478, 3.753, 19.467], [6.573, 5.881, 22.998], [3.068, 1.194, 20.833], [10.399, 0.168, 17.987], [10.064, 0.982, 20.92], [4.82, 4.769, 22.708], [6.57, 7.253, 24.467], [6.572, 2.001, 24.461], [3.29, 6.147, 20.724], [2.534, 10.026, 17.081], [4.819, 7.294, 22.512], [3.106, 8.766, 20.483], [4.82, 2.043, 22.507], [10.069, 2.0, 24.466], [1.322, 10.018, 22.707], [3.072, 0.632, 22.992], [1.319, 7.296, 22.517], [10.282, 4.399, 17.184], [8.278, 1.901, 20.297], [8.324, 8.546, 24.098], [3.486, 8.42, 16.558], [3.071, 9.694, 24.52], [1.319, 2.045, 22.51], [4.821, 3.293, 24.093], [10.074, 9.692, 24.523], [10.07, 7.25, 24.476], [1.139, 7.784, 20.375], [10.072, 5.883, 23.001], [1.098, 2.303, 20.45], [1.321, 3.296, 24.096], [6.574, 0.63, 22.992], [3.071, 5.884, 23.0], [6.475, 10.058, 18.566], [4.794, 0.774, 18.895], [1.623, 4.082, 19.714], [6.662, 3.371, 20.849], [3.096, 5.19, 18.693], [4.807, 7.509, 20.365], [4.965, 2.069, 20.431], [6.572, 4.442, 24.521], [6.482, 6.085, 20.918], [6.068, 4.467, 17.259], [8.522, 0.368, 18.82], [7.159, 8.431, 17.249], [10.072, 4.441, 24.523], [2.951, 10.269, 19.064], [3.071, 4.442, 24.523], [7.86, 3.006, 15.543], [8.85, 7.815, 16.698], [7.078, 2.727, 18.586], [7.786, 6.304, 15.835], [2.445, 8.156, 14.567], [6.597, 0.71, 16.897], [4.102, 0.151, 14.291], [6.475, 2.556, 16.62], [5.017, 2.447, 15.379], [9.806, 8.551, 20.678], [1.423, 6.451, 18.84], [5.792, 6.514, 16.706], [0.899, 7.512, 13.756], [0.445, 8.92, 12.619], [1.227, 3.098, 16.035], [0.302, 4.037, 14.684], [6.434, 4.589, 19.355], [8.159, 5.347, 19.186], [3.558, 6.5, 17.004], [9.774, 9.42, 16.538], [4.292, 8.897, 13.481], [9.055, 4.674, 15.546], [5.188, 6.16, 18.84], [9.426, 7.188, 18.302], [5.97, 9.182, 12.698], [3.244, 9.508, 11.983]]}, "structure_after_r2SCAN": {"cell_angstrom": [10.5, 10.5, 30.0], "elements": "O Si O O O O Si O O O Si O O Si O O Si Si Si O O Si O O O Si Si O Si O O O Si O O Si Si O O Si O Si O Si O O O O Si Si O O Si O O Si O O Si O O O O O O O Si O O O Si O O O Hf O O O O O Hf O O Hf O O Hf O O O Hf O O O Hf O O O Hf O Hf O O O O O O O O O O O Hf O O Hf Hf Hf O O Hf O O Hf Hf Hf Hf Hf Hf Hf O O O Hf Hf Hf O O O O O O Hf O O Ta O O O O O Ta O O O In Ta O Ta O Ta O O O Ta In O O O O", "tags": "01001000101100110111010010110011010010011000100000010010000101110110111111221222111211221221211221211122211212222211212222212122211111112111121211111111111111111111111111", "positions_angstrom": [[7.891, 5.193, 6.615], [9.203, 1.814, 10.836], [6.822, 0.282, 8.345], [1.609, 0.13, 8.296], [0.75, 4.31, 10.288], [0.536, 1.276, 6.174], [8.693, 3.921, 7.28], [8.406, 7.182, 8.317], [2.228, 0.868, 10.343], [0.491, 7.145, 8.209], [9.65, 4.516, 10.232], [7.782, 1.667, 10.139], [2.058, 3.404, 5.666], [9.74, 7.282, 9.255], [9.542, 6.142, 10.414], [7.035, 8.897, 10.206], [4.563, 2.6, 8.554], [3.224, 10.009, 10.376], [1.757, 5.182, 11.211], [9.184, 3.381, 11.338], [5.439, 8.671, 8.049], [9.724, 9.37, 11.568], [3.94, 5.146, 5.527], [1.858, 6.798, 5.936], [2.375, 6.261, 10.22], [4.308, 0.776, 6.225], [5.244, 6.216, 11.554], [4.32, 6.955, 12.652], [6.03, 9.64, 9.199], [7.02, 7.79, 6.142], [4.37, 2.262, 12.663], [2.411, 2.13, 14.509], [7.302, 1.797, 8.611], [9.904, 8.711, 10.076], [4.41, 7.724, 5.781], [0.564, 7.515, 6.613], [7.057, 8.32, 11.718], [9.622, 7.086, 5.985], [4.414, 2.258, 5.477], [4.133, 3.4, 11.56], [9.521, 0.484, 11.704], [1.221, 1.483, 9.098], [6.127, 2.892, 8.652], [3.434, 6.524, 6.263], [5.25, 4.595, 11.594], [3.928, 3.719, 7.6], [5.436, 10.142, 5.868], [4.317, 1.161, 7.817], [8.194, 6.815, 6.736], [3.628, 3.622, 6.011], [8.135, 2.38, 7.327], [2.744, 4.148, 11.907], [0.884, 2.815, 6.595], [3.536, 6.479, 7.873], [10.241, 1.71, 9.599], [1.424, 10.497, 6.674], [8.848, 4.271, 8.84], [2.868, 0.084, 5.937], [5.616, 8.594, 6.432], [10.186, 7.044, 14.835], [0.703, 9.109, 6.355], [6.78, 6.73, 11.779], [1.079, 6.052, 12.426], [4.808, 10.318, 10.043], [10.112, 3.799, 6.506], [4.016, 2.791, 10.058], [3.431, 7.116, 9.357], [1.507, 2.741, 8.111], [4.853, 6.816, 10.085], [8.513, 8.615, 12.319], [3.929, 1.723, 14.16], [2.939, 8.669, 9.434], [6.725, 8.445, 19.615], [1.057, 9.246, 18.669], [10.097, 0.536, 22.558], [8.35, 9.919, 22.271], [6.597, 0.66, 20.306], [6.598, 9.597, 24.083], [8.348, 7.196, 22.079], [8.345, 1.946, 22.072], [10.357, 4.969, 18.622], [2.367, 3.868, 16.78], [9.788, 3.162, 19.448], [4.847, 8.45, 23.66], [10.145, 5.993, 20.427], [0.111, 1.602, 16.268], [1.346, 8.452, 23.664], [1.346, 4.673, 22.274], [5.019, 8.154, 15.092], [4.846, 9.92, 22.269], [8.346, 3.197, 23.658], [4.555, 8.694, 18.019], [8.347, 4.671, 22.272], [1.504, 1.222, 18.411], [8.379, 7.227, 19.96], [3.098, 1.904, 24.027], [3.101, 7.156, 24.036], [4.511, 3.67, 19.015], [6.597, 5.785, 22.563], [3.088, 1.131, 20.4], [10.421, 0.09, 17.608], [10.095, 0.905, 20.478], [4.844, 4.672, 22.272], [6.594, 7.157, 24.031], [6.596, 1.905, 24.026], [3.323, 6.055, 20.28], [2.488, 9.911, 16.738], [4.843, 7.197, 22.076], [3.093, 8.696, 20.133], [4.844, 1.946, 22.072], [10.093, 1.903, 24.03], [1.346, 9.921, 22.271], [3.096, 0.536, 22.557], [1.343, 7.199, 22.081], [10.212, 4.342, 16.745], [8.318, 1.84, 19.887], [8.348, 8.449, 23.662], [3.453, 8.278, 16.346], [3.095, 9.598, 24.084], [1.343, 1.948, 22.074], [4.845, 3.197, 23.658], [10.098, 9.596, 24.087], [10.094, 7.154, 24.04], [1.145, 7.701, 19.975], [10.096, 5.787, 22.566], [1.113, 2.238, 20.027], [1.345, 3.199, 23.66], [6.598, 0.534, 22.556], [3.095, 5.787, 22.564], [6.527, 10.023, 18.222], [4.811, 0.695, 18.464], [1.627, 4.027, 19.323], [6.674, 3.291, 20.432], [3.105, 5.089, 18.29], [4.815, 7.45, 19.947], [4.991, 2.002, 19.996], [6.596, 4.345, 24.085], [6.499, 5.99, 20.485], [6.163, 4.407, 16.867], [8.538, 0.284, 18.428], [7.152, 8.371, 16.926], [10.096, 4.344, 24.088], [2.948, 10.211, 18.717], [3.095, 4.345, 24.087], [7.816, 2.939, 15.051], [8.828, 7.768, 16.341], [7.125, 2.643, 18.189], [7.77, 6.295, 15.403], [2.493, 8.105, 14.36], [6.67, 0.618, 16.49], [4.128, 0.098, 14.138], [6.536, 2.463, 16.258], [4.92, 2.412, 15.236], [9.813, 8.471, 20.297], [1.442, 6.395, 18.405], [5.808, 6.424, 16.323], [0.928, 7.496, 13.581], [0.479, 8.949, 12.506], [1.134, 3.035, 15.65], [0.235, 3.936, 14.251], [6.466, 4.537, 18.949], [8.191, 5.267, 18.761], [3.557, 6.32, 16.604], [9.778, 9.351, 16.152], [4.302, 8.852, 13.362], [8.993, 4.626, 15.099], [5.23, 6.099, 18.421], [9.443, 7.139, 17.93], [5.983, 9.142, 12.588], [3.198, 9.435, 11.891]]}, "run_times": ["melt and quench of 2 cells with the learned potential PET-MAD, 64 runs (170 atoms): 2,376 to 5,275 s each on 4 vCPUs (AMD EPYC, Intel Xeon).", "r²SCAN relaxation, 128 runs (170 atoms): 103 to 959 s each on 16 vCPUs (AMD EPYC, Intel Xeon).", "HSE06 single point, 4 runs (170 atoms): 453 to 756 s each on 16 vCPUs (AMD EPYC, Intel Xeon)."]}